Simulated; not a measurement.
{"formula": "CaAg2IrF8", "space_group": "P2/m", "property": "orbital make-up of the electronic states", "method": {"name": "r²SCAN, with Löwdin's projections of the states", "program": "our DFT code", "known_error": "In our tests on 61 crystals, our DFT code and VASP agreed within 0.05 eV on a centre and 1 point on a share nine times in ten, but another choice of orbitals often changes a share by 10 to 60% of itself, and typically moves a centre by 0.1 eV, or by 0.3 for an early metal's d and 0.7 for a metal's p."}, "notes": ["Our DFT code projects the states on free atoms' orbitals, made orthogonal by Löwdin's method, and our own script averages over energy, so counts and shares are approximate.", "A shell's centre is the mean energy of the middle 80% of its filled states, over all its element's atoms, and its marks are the means around their 10% and 90% points. Its count includes its share of the bonds, so a formally empty shell has one too.", "What a shell has below the lowest energy that is counted, as in the 2s bands of N, O and F, is left out, so its count can be short.", "Energies are from the Fermi level, and states are counted down to −12 eV. A shell may have gaps between its marks, so its centre is a mean and needn't be a level. Weight in a distant band can pull a mark far out, and the centre too.", "Densities of states are of both spins, and are converged to about 5%, except beside narrow peaks and in dips. Those at the Fermi level are averaged over about 0.1 eV, so beside a steep edge they take in its tail.", "The rest of the states lies in shells that aren't named, such as most elements' outer s, or in no orbital, as between the atoms. Most metals' empty p shells aren't projected on, so their neighbours' counts and shares take in part of that weight.", "The empty d shell of Ca is projected on for the shares, and not for the counts.", "The d shell of Ca is wide enough to take in part of the neighbours' states, so its weight at the Fermi level can be too high.", "These states are calculated without spin–orbit coupling, which would split Ir 5d.", "The remaining notes are on the crystal's structure and ground state.", "Without a U, r²SCAN can turn an insulating oxide or halide with moments into a metal.", "The magnetic orders were compared without spin–orbit coupling, which is strong on Ir, and can change which is lowest.", "r²SCAN can give a metal moments that are too large, or that the real one lacks, and can choose the wrong order."], "caution": "The crystal's structure or ground state is in some doubt; see the notes after the results.", "values": {"filled_shells": {"Ag 4d": {"electrons_per_atom": 9.8, "centre_eV": -1.42, "lower_mark_eV": -3.2, "upper_mark_eV": -0.6}, "Ir 5d": {"electrons_per_atom": 6.6, "centre_eV": -2.99, "lower_mark_eV": -7.3, "upper_mark_eV": -0.3}, "F 2p": {"electrons_per_atom": 5.6, "centre_eV": -4.68, "lower_mark_eV": -6.8, "upper_mark_eV": -2.6}}, "states_at_the_fermi_level_per_eV_per_atom": 0.31, "mean_states_per_eV_per_atom_in_ranges_from_the_fermi_level": {"−1.5 to 0 eV": 1.02, "−0.3 to 0 eV": 0.37, "0 to 0.3 eV": 0.2, "0 to 1.5 eV": 0.056}, "shares_at_the_fermi_level_percent": {"Ir 5d": 42, "Ag 4d": 29, "F 2p": 27, "the rest": 2}, "states_at_the_fermi_level_per_eV_per_atom_of_its_element": {"Ag 4d": 0.55, "Ca 3d": 0.004, "Ir 5d": 1.56, "F 2p": 0.13}}, "structure": {"cell": {"a": 4.174, "b": 7.189, "c": 5.612, "beta": 96.53}, "sites": [["Ag", "2i", 0, 0.2502, 0], ["Ca", "1g", 0.5, 0, 0.5], ["Ir", "1h", 0.5, 0.5, 0.5], ["F", "2m", 0.0252, 0, 0.2651], ["F", "2n", 0.1004, 0.5, 0.2867], ["F", "4o", 0.4205, 0.2855, 0.7083]], "relaxed_in": "r²SCAN", "starting_structure": "a calculated one from the Alexandria database"}, "ground_state": {"method": "r²SCAN", "program": "our DFT code", "energy_above_hull_meV_per_atom": 54, "magnetic_order": "ferromagnetic", "kind_of_order_is_decided_in_this_method": false}, "notes_on_the_results": {"notes": ["Within 1.5 eV of the Fermi level the density of states, per eV and atom and averaged over about 0.1 eV, is highest (2.56) at the lower end of that range. Within 1.5 eV of the Fermi level it is lowest (0.000) at the upper end of that range.", "The remaining notes are on the crystal's structure and ground state.", "The magnetic order is undecided, since the lowest states are too close to rank with confidence.", "The ground state's Fermi level lies about 0.4 eV below a gap of about 2.1 eV, with 1 hole between them for every 12 atoms."]}, "run_times": {"this_property": ["Our DFT code, r²SCAN single point with density of states, 2 runs (12 atoms, 315 k-points, 1,728-point k-mesh for the density of states, spin-polarised): 69 to 80 s each on 16 vCPUs (AMD EPYC).", "Of these, the runs added for the analysis of the shells (methods run: r²SCAN) used 18 vCPU-minutes.", "Of these, the runs added for the analysis of the Fermi level (methods run: r²SCAN) used 21 vCPU-minutes.", "A calculation may also rest on runs that weren't added for it."]}}